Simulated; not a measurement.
{"pair": "O–Sb", "atomic_numbers": [8, 51], "series": ["Short-range repulsion between O and another atom", "Short-range repulsion between Sb and another atom"], "about": "The energy of two neutral atoms as they're pushed together, over that of the separate atoms in the same method. It sets how an ion scatters and slows in plasma etching, sputtering and implantation. Each value is that of the lowest electronic state found with the nuclei at rest. A real collision can be too fast to stay in that state, and can eject electrons, and in a solid the neighbours change the last few eV.", "method": "All-electron calculations in PySCF, spin-unrestricted, with scalar relativity (spin-free X2C), Gaussian nuclei, density fitting and no spin–orbit coupling. The basis is Dyall's uncontracted all-electron triple-zeta one, to which we added even-tempered diffuse functions, and d and f functions in its gaps. It has no counterpoise correction. Of the functionals, r²SCAN is the main one, and only ωB97M-V has a term for dispersion.", "search": "At each distance r²SCAN searched the spins and the numbers of filled σ, π, δ and φ orbitals, in the like double-zeta basis, with real orbitals and the symmetry C2v. It moved one electron at a time, tried the neighbouring distances' configurations and orbitals, and tried opposite spins on the two atoms. The other methods ranked up to twelve of its configurations within 2 eV of its lowest, in that basis. Its own lowest few and each of theirs were then run in the triple-zeta basis, where each method gives its lowest. They all start from r²SCAN's orbitals, so they can miss a state that it puts higher or lacks, as where Hartree–Fock would part the two spins further, or slide into another of the same symmetry. No solution's stability was tested, so one may be a saddle point, and too high. For each free atom, up to eight within 2 eV were run in every method. A d-block atom was also run from every high-spin filling of its s and d orbitals, and of their hybrids. Under about 100 eV, Hartree–Fock then made a like search of its own for the pair, and gives the lower of its two results. MP2 and CCSD(T) weren't run on that search's states.", "correlated_methods": "CCSD(T) is unrestricted MP2 in the triple-zeta basis, plus the difference between CCSD(T) and MP2 in the double-zeta one, without its highest empty orbitals. For the pair it's the lowest over the configurations that are lowest in r²SCAN, ωB97M-V or MP2. A run with an amplitude over 0.6 has broken down, and isn't counted, for the pair or for an atom. CCSD(T) also needs the same Hartree–Fock determinant in both bases. So under 100 eV it isn't given where a jump in the difference between their MP2 correlation energies suggests otherwise, as at about 0.2% of points. MP2 and CCSD(T) correlate the outer 29 of the 59 electrons, and are given only at distances where a gap still lies between those and the rest. In MP2 tests of four heavy pairs that freeze shallow shells, that raised the repulsion by up to 4% at 20 to 110 eV, and by up to 16% at a few eV.", "formulas": "ZBL, Kr–C and Molière aren't calculations of this pair. They're the general screened Coulomb formulas that simulators of sputtering and implantation use, with the last two on Firsov's screening length, as in SDTrimSP's manual (Mutzke et al., report IPP 2019-02).", "numerical_checks": "A sample of 89 pairs was searched again, about twice as widely. Atoms with open d shells are the hardest to search, and there is one such atom in 39 of those pairs, and two in 14. Of the sample's 1845 distances, the second search was over 0.05 eV lower at 5 (at worst by 0.08 eV, for Mg–La at 2.2 Å, or 4% of its energy of 2.11 eV), and the first at 4 (at worst by 0.12 eV, for Br–Zr at 2 Å, or 7.1% of its energy of -1.67 eV). At 24 test geometries of 12 pairs, a much finer grid, exact integrals on the same density, and dropping fewer nearly dependent functions each moved r²SCAN's repulsion by at most 0.004 eV, and at most 0.7%.", "lab_check": "This sort of pair hasn't been checked against measurements, which we have only for pairs of noble gases. Pairs of noble gases missed our check against 26 curves of 14 pairs, which were fitted to the scattering of fast beams between 1954 and 1974, and mostly come from one review (Leonas, Sov. Phys. Usp. 15, 266 (1973)). At the middles of those curves, from 0.4 to 78 eV, r²SCAN's closest approach is off by a mean 5.4% (the mark was 5%, the signed mean is +3.7% and the worst 13%), CCSD(T)'s by 5.4% and the ZBL formula's by 9.7%. In its changes between pairs, of a mean 0.61 Å, r²SCAN is off by 21% (the mark was a third), with the right sign in 219 of the 222 over 0.1 Å.", "free_atoms_in_r²SCAN": {"O": {"spin": 2, "highest_filled_level_eV": -7.9}, "Sb": {"spin": 3, "highest_filled_level_eV": -5.83}}, "energies_eV": [{"distance_Å": 0.2, "r²SCAN": 7601.0, "LDA": 7586.8, "PBE0": 7599.2, "ωB97M-V": 7602.0, "Hartree–Fock": 7614.0, "MP2": 7607.1, "CCSD(T)": 7608.0, "ZBL": 7578.2, "Kr–C": 7410.2, "Molière": 7186.6}, {"distance_Å": 0.25, "r²SCAN": 4689.8, "LDA": 4678.1, "PBE0": 4688.4, "ωB97M-V": 4690.6, "Hartree–Fock": 4699.9, "MP2": 4693.5, "CCSD(T)": 4694.4, "ZBL": 4705.2, "Kr–C": 4633.2, "Molière": 4583.8}, {"distance_Å": 0.3, "r²SCAN": 3079.6, "LDA": 3069.1, "PBE0": 3078.7, "ωB97M-V": 3080.5, "Hartree–Fock": 3089.2, "MP2": 3082.4, "CCSD(T)": 3083.3, "ZBL": 3089.8, "Kr–C": 3065.0, "Molière": 3121.6}, {"distance_Å": 0.35, "r²SCAN": 2139.7, "LDA": 2129.9, "PBE0": 2139.0, "ωB97M-V": 2140.8, "Hartree–Fock": 2149.3, "MP2": 2142.5, "CCSD(T)": 2143.3, "ZBL": 2114.9, "Kr–C": 2110.2, "Molière": 2225.5}, {"distance_Å": 0.4, "r²SCAN": 1545.5, "LDA": 1536.7, "PBE0": 1544.9, "ωB97M-V": 1546.7, "Hartree–Fock": 1553.2, "MP2": 1548.4, "CCSD(T)": 1548.8, "ZBL": 1495.4, "Kr–C": 1497.3, "Molière": 1639.6}, {"distance_Å": 0.45, "r²SCAN": 1131.7, "LDA": 1124.3, "PBE0": 1131.0, "ωB97M-V": 1132.8, "Hartree–Fock": 1138.3, "MP2": 1134.0, "CCSD(T)": 1134.3, "ZBL": 1085.4, "Kr–C": 1088.4, "Molière": 1237.2}, {"distance_Å": 0.5, "r²SCAN": 834.3, "LDA": 827.7, "PBE0": 833.6, "ωB97M-V": 835.2, "Hartree–Fock": 840.1, "MP2": 836.0, "CCSD(T)": 836.4, "ZBL": 804.9, "Kr–C": 807.0, "Molière": 950.4}, {"distance_Å": 0.6, "r²SCAN": 468.8, "LDA": 463.2, "PBE0": 468.5, "ωB97M-V": 469.6, "Hartree–Fock": 474.5, "MP2": 470.1, "CCSD(T)": 470.7, "ZBL": 465.9, "Kr–C": 465.5, "Molière": 582.5}, {"distance_Å": 0.7, "r²SCAN": 276.8, "LDA": 272.1, "PBE0": 276.4, "ωB97M-V": 277.3, "Hartree–Fock": 282.1, "MP2": 277.8, "CCSD(T)": 278.2, "ZBL": 284.0, "Kr–C": 282.5, "Molière": 369.5}, {"distance_Å": 0.8, "r²SCAN": 170.9, "LDA": 167.1, "PBE0": 170.6, "ωB97M-V": 171.3, "Hartree–Fock": 175.4, "MP2": 171.6, "CCSD(T)": 172.0, "ZBL": 179.9, "Kr–C": 178.2, "Molière": 239.9}, {"distance_Å": 0.9, "r²SCAN": 108.3, "LDA": 105.1, "PBE0": 108.1, "ωB97M-V": 108.9, "Hartree–Fock": 112.6, "MP2": 108.6, "CCSD(T)": 109.3, "ZBL": 117.4, "Kr–C": 115.7, "Molière": 158.4}, {"distance_Å": 1.0, "r²SCAN": 67.83, "LDA": 64.7, "PBE0": 67.71, "ωB97M-V": 68.09, "Hartree–Fock": 71.93, "MP2": 67.74, "CCSD(T)": 68.45, "ZBL": 78.5, "Kr–C": 76.95, "Molière": 105.9}, {"distance_Å": 1.1, "r²SCAN": 39.75, "LDA": 36.91, "PBE0": 39.54, "ωB97M-V": 39.76, "Hartree–Fock": 43.71, "MP2": 39.44, "CCSD(T)": 40.04, "ZBL": 53.54, "Kr–C": 52.09, "Molière": 71.56}, {"distance_Å": 1.2, "r²SCAN": 21.51, "LDA": 19.06, "PBE0": 21.39, "ωB97M-V": 21.49, "Hartree–Fock": 25.11, "MP2": 21.25, "CCSD(T)": 21.73, "ZBL": 37.16, "Kr–C": 35.76, "Molière": 48.76}, {"distance_Å": 1.3, "r²SCAN": 10.12, "LDA": 7.956, "PBE0": 10.09, "ωB97M-V": 10.1, "Hartree–Fock": 13.56, "MP2": 9.916, "CCSD(T)": 10.33, "ZBL": 26.2, "Kr–C": 24.82, "Molière": 33.46}, {"distance_Å": 1.4, "r²SCAN": 3.249, "LDA": 1.271, "PBE0": 3.288, "ωB97M-V": 3.238, "Hartree–Fock": 6.654, "MP2": 3.082, "CCSD(T)": 3.452, "ZBL": 18.73, "Kr–C": 17.38, "Molière": 23.09}, {"distance_Å": 1.5, "r²SCAN": -0.732, "LDA": -2.588, "PBE0": -0.634, "ωB97M-V": -0.72, "Hartree–Fock": 2.741, "MP2": -0.88, "CCSD(T)": -0.526, "ZBL": 13.57, "Kr–C": 12.26, "Molière": 16.02}, {"distance_Å": 1.6, "r²SCAN": -2.885, "LDA": -4.667, "PBE0": -2.735, "ωB97M-V": -2.836, "Hartree–Fock": 0.725, "MP2": -3.038, "CCSD(T)": -2.679, "ZBL": 9.954, "Kr–C": 8.702, "Molière": 11.16}], "closest_approach": {"about": "The turning point of a head-on collision with that energy in the centre-of-mass frame, by interpolating each method's energies.", "values": [{"energy_eV": 1, "distance_Å": {"r²SCAN": 1.449, "LDA": 1.406, "PBE0": 1.451, "ωB97M-V": 1.449, "Hartree–Fock": 1.579, "MP2": 1.445, "CCSD(T)": 1.454, "ZBL": 2.464, "Kr–C": 2.259, "Molière": 2.292}, "formulas'_errors_in_%_of_r²SCAN's_distance": {"ZBL": 70.1, "Kr–C": 55.9, "Molière": 58.2}, "of_the_methods_but_Hartree–Fock": {"spread_in_%_of_r²SCAN's_distance": 3.4, "against_ZBL": "all stop the atoms closer together"}}, {"energy_eV": 3, "distance_Å": {"r²SCAN": 1.405, "LDA": 1.368, "PBE0": 1.406, "ωB97M-V": 1.405, "Hartree–Fock": 1.491, "MP2": 1.402, "CCSD(T)": 1.409, "ZBL": 2.024, "Kr–C": 1.919, "Molière": 1.972}, "formulas'_errors_in_%_of_r²SCAN's_distance": {"ZBL": 44.1, "Kr–C": 36.6, "Molière": 40.4}, "of_the_methods_but_Hartree–Fock": {"spread_in_%_of_r²SCAN's_distance": 2.9, "against_ZBL": "all stop the atoms closer together"}}, {"energy_eV": 10, "distance_Å": {"r²SCAN": 1.301, "LDA": 1.277, "PBE0": 1.301, "ωB97M-V": 1.301, "Hartree–Fock": 1.345, "MP2": 1.299, "CCSD(T)": 1.304, "ZBL": 1.598, "Kr–C": 1.559, "Molière": 1.631}, "formulas'_errors_in_%_of_r²SCAN's_distance": {"ZBL": 22.8, "Kr–C": 19.8, "Molière": 25.3}, "of_the_methods_but_Hartree–Fock": {"spread_in_%_of_r²SCAN's_distance": 2.0, "against_ZBL": "all stop the atoms closer together"}}, {"energy_eV": 30, "distance_Å": {"r²SCAN": 1.148, "LDA": 1.134, "PBE0": 1.147, "ωB97M-V": 1.148, "Hartree–Fock": 1.169, "MP2": 1.146, "CCSD(T)": 1.149, "ZBL": 1.261, "Kr–C": 1.248, "Molière": 1.329}, "formulas'_errors_in_%_of_r²SCAN's_distance": {"ZBL": 9.8, "Kr–C": 8.7, "Molière": 15.8}, "of_the_methods_but_Hartree–Fock": {"spread_in_%_of_r²SCAN's_distance": 1.4, "against_ZBL": "all stop the atoms closer together"}}, {"energy_eV": 100, "distance_Å": {"r²SCAN": 0.917, "LDA": 0.91, "PBE0": 0.917, "ωB97M-V": 0.919, "Hartree–Fock": 0.927, "MP2": 0.918, "CCSD(T)": 0.919, "ZBL": 0.939, "Kr–C": 0.935, "Molière": 1.015}, "formulas'_errors_in_%_of_r²SCAN's_distance": {"ZBL": 2.4, "Kr–C": 1.9, "Molière": 10.6}, "of_the_methods_but_Hartree–Fock": {"spread_in_%_of_r²SCAN's_distance": 1.0, "against_ZBL": "all stop the atoms closer together"}}, {"energy_eV": 300, "distance_Å": {"r²SCAN": 0.684, "LDA": 0.681, "PBE0": 0.684, "ωB97M-V": 0.684, "Hartree–Fock": 0.688, "MP2": 0.685, "CCSD(T)": 0.685, "ZBL": 0.689, "Kr–C": 0.687, "Molière": 0.748}, "formulas'_errors_in_%_of_r²SCAN's_distance": {"ZBL": 0.6, "Kr–C": 0.5, "Molière": 9.3}, "of_the_methods_but_Hartree–Fock": {"spread_in_%_of_r²SCAN's_distance": 0.6, "against_ZBL": "all stop the atoms closer together"}}, {"energy_eV": 1000, "distance_Å": {"r²SCAN": 0.4702, "LDA": 0.469, "PBE0": 0.4701, "ωB97M-V": 0.4703, "Hartree–Fock": 0.4712, "MP2": 0.4705, "CCSD(T)": 0.4706, "ZBL": 0.4634, "Kr–C": 0.4638, "Molière": 0.4901}, "formulas'_errors_in_%_of_r²SCAN's_distance": {"ZBL": -1.4, "Kr–C": -1.3, "Molière": 4.2}, "of_the_methods_but_Hartree–Fock": {"spread_in_%_of_r²SCAN's_distance": 0.3, "against_ZBL": "all stop the atoms farther apart"}}, {"energy_eV": 3000, "distance_Å": {"r²SCAN": 0.3034, "LDA": 0.3029, "PBE0": 0.3033, "ωB97M-V": 0.3034, "Hartree–Fock": 0.3038, "MP2": 0.3035, "CCSD(T)": 0.3035, "ZBL": 0.3037, "Kr–C": 0.3027, "Molière": 0.3056}, "formulas'_errors_in_%_of_r²SCAN's_distance": {"ZBL": 0.1, "Kr–C": -0.2, "Molière": 0.7}, "of_the_methods_but_Hartree–Fock": {"spread_in_%_of_r²SCAN's_distance": 0.2, "against_ZBL": "all stop the atoms closer together"}}]}, "momentum_transfer_cross_section": {"about": "The classical scattering integral of 1 − cos θ over the impact area, at that energy in the centre-of-mass frame, by our own quadrature. A calculated curve counts only where it's positive, so the pair's attraction is left out. The nuclear stopping is the energy that the moving atom loses to one at rest, integrated over the impact area, and so is that area times half its loss in a head-on collision. It's for the elements' mean masses, and leaves out electronic stopping.", "values": [{"energy_eV": 100, "area_Å²": {"r²SCAN": 3.13, "LDA": 3.08, "PBE0": 3.13, "ωB97M-V": 3.14, "MP2": 3.13, "CCSD(T)": 3.14, "ZBL": 3.34, "Kr–C": 3.31, "Molière": 3.85}, "formulas'_errors_in_%_of_r²SCAN's_area": {"ZBL": 6.4, "Kr–C": 5.5, "Molière": 22.7}, "nuclear_stopping": {"O on Sb": {"energy_in_the_laboratory_eV": 113, "eV_Å²": {"r²SCAN": 72.8, "ZBL": 77.5}}, "Sb on O": {"energy_in_the_laboratory_eV": 861, "eV_Å²": {"r²SCAN": 554.0, "ZBL": 590.0}}}}, {"energy_eV": 300, "area_Å²": {"r²SCAN": 1.84, "LDA": 1.82, "PBE0": 1.84, "ωB97M-V": 1.84, "MP2": 1.85, "CCSD(T)": 1.85, "ZBL": 1.86, "Kr–C": 1.85, "Molière": 2.2}, "formulas'_errors_in_%_of_r²SCAN's_area": {"ZBL": 0.9, "Kr–C": 0.5, "Molière": 19.3}, "nuclear_stopping": {"O on Sb": {"energy_in_the_laboratory_eV": 339, "eV_Å²": {"r²SCAN": 128.0, "ZBL": 130.0}}, "Sb on O": {"energy_in_the_laboratory_eV": 2583, "eV_Å²": {"r²SCAN": 977.0, "ZBL": 986.0}}}}, {"energy_eV": 1000, "area_Å²": {"r²SCAN": 0.903, "LDA": 0.897, "PBE0": 0.902, "ωB97M-V": 0.903, "MP2": 0.904, "CCSD(T)": 0.905, "ZBL": 0.884, "Kr–C": 0.885, "Molière": 1.02}, "formulas'_errors_in_%_of_r²SCAN's_area": {"ZBL": -2.0, "Kr–C": -1.9, "Molière": 13.3}, "nuclear_stopping": {"O on Sb": {"energy_in_the_laboratory_eV": 1131, "eV_Å²": {"r²SCAN": 210.0, "ZBL": 205.0}}, "Sb on O": {"energy_in_the_laboratory_eV": 8610, "eV_Å²": {"r²SCAN": 1600.0, "ZBL": 1560.0}}}}, {"energy_eV": 3000, "area_Å²": {"r²SCAN": 0.411, "LDA": 0.409, "PBE0": 0.41, "ωB97M-V": 0.411, "MP2": 0.411, "CCSD(T)": 0.411, "ZBL": 0.403, "Kr–C": 0.402, "Molière": 0.431}, "formulas'_errors_in_%_of_r²SCAN's_area": {"ZBL": -1.9, "Kr–C": -2.0, "Molière": 4.9}, "nuclear_stopping": {"O on Sb": {"energy_in_the_laboratory_eV": 3394, "eV_Å²": {"r²SCAN": 286.0, "ZBL": 281.0}}, "Sb on O": {"energy_in_the_laboratory_eV": 25831, "eV_Å²": {"r²SCAN": 2180.0, "ZBL": 2140.0}}}}]}, "electronic_states": {"about": "In r²SCAN. The screening is the energy as a share of the bare nuclei's repulsion. The spin is the excess of electrons with one spin over those with the other, or 2S. Where S² is well over S(S + 1), the determinant mixes several spin states, and its spin needn't be the true ground state's. Other methods' spins are given where their lowest configuration's differs. A dipole is positive if the second atom's end is. The next configuration's energy is over the lowest's, and is given only where one that was run lies within 1 eV. It has to differ in its numbers of σ, π, δ or φ electrons, or of doubly filled orbitals.", "values": [{"distance_Å": 0.2, "screening": 0.259, "electrons": "24 σ, 27 π, 8 δ", "spin": 1, "S²": 0.76, "highest_filled_level_eV": -6.04, "dipole_D": -1.99, "starts_tried": 5}, {"distance_Å": 0.25, "screening": 0.2, "electrons": "24 σ, 27 π, 8 δ", "spin": 1, "S²": 0.76, "highest_filled_level_eV": -5.89, "dipole_D": -2.48, "starts_tried": 6}, {"distance_Å": 0.3, "screening": 0.157, "electrons": "24 σ, 27 π, 8 δ", "spin": 1, "S²": 0.76, "highest_filled_level_eV": -5.5, "dipole_D": -2.88, "starts_tried": 6}, {"distance_Å": 0.35, "screening": 0.127, "electrons": "24 σ, 27 π, 8 δ", "spin": 1, "S²": 0.76, "highest_filled_level_eV": -4.52, "dipole_D": -3.56, "starts_tried": 9}, {"distance_Å": 0.4, "screening": 0.105, "electrons": "25 σ, 26 π, 8 δ", "spin": 3, "S²": 3.76, "highest_filled_level_eV": -3.91, "dipole_D": 1.79, "spin_in_other_methods": {"LDA": 1, "PBE0": 1, "ωB97M-V": 1}, "next_configuration_eV": 0.04, "starts_tried": 10}, {"distance_Å": 0.45, "screening": 0.0867, "electrons": "25 σ, 26 π, 8 δ", "spin": 3, "S²": 3.76, "highest_filled_level_eV": -4.08, "dipole_D": 1.91, "starts_tried": 10}, {"distance_Å": 0.5, "screening": 0.071, "electrons": "25 σ, 26 π, 8 δ", "spin": 3, "S²": 3.76, "highest_filled_level_eV": -3.82, "dipole_D": 1.98, "starts_tried": 10}, {"distance_Å": 0.6, "screening": 0.0479, "electrons": "25 σ, 26 π, 8 δ", "spin": 3, "S²": 3.76, "highest_filled_level_eV": -3.17, "dipole_D": 1.85, "spin_in_other_methods": {"LDA": 1, "ωB97M-V": 1}, "next_configuration_eV": 0.13, "starts_tried": 14}, {"distance_Å": 0.7, "screening": 0.033, "electrons": "24 σ, 27 π, 8 δ", "spin": 1, "S²": 0.76, "highest_filled_level_eV": -2.84, "dipole_D": -1.61, "next_configuration_eV": 0.74, "starts_tried": 10}, {"distance_Å": 0.8, "screening": 0.0233, "electrons": "24 σ, 27 π, 8 δ", "spin": 1, "S²": 0.76, "highest_filled_level_eV": -3.13, "dipole_D": -2.03, "next_configuration_eV": 0.66, "starts_tried": 10}, {"distance_Å": 0.9, "screening": 0.0166, "electrons": "25 σ, 26 π, 8 δ", "spin": 3, "S²": 3.75, "highest_filled_level_eV": -3.56, "dipole_D": -3.17, "next_configuration_eV": 0.88, "starts_tried": 13}, {"distance_Å": 1.0, "screening": 0.0115, "electrons": "25 σ, 26 π, 8 δ", "spin": 3, "S²": 3.75, "highest_filled_level_eV": -4.1, "dipole_D": -1.99, "spin_in_other_methods": {"LDA": 1, "PBE0": 1, "ωB97M-V": 1, "MP2": 1, "CCSD(T)": 1}, "next_configuration_eV": 0.2, "starts_tried": 14}, {"distance_Å": 1.1, "screening": 0.00744, "electrons": "26 σ, 25 π, 8 δ", "spin": 1, "S²": 0.76, "highest_filled_level_eV": -3.62, "dipole_D": -0.98, "starts_tried": 11}, {"distance_Å": 1.2, "screening": 0.00439, "electrons": "26 σ, 25 π, 8 δ", "spin": 1, "S²": 0.76, "highest_filled_level_eV": -3.63, "dipole_D": -0.04, "starts_tried": 14}, {"distance_Å": 1.3, "screening": 0.00224, "electrons": "26 σ, 25 π, 8 δ", "spin": 1, "S²": 0.76, "highest_filled_level_eV": -3.76, "dipole_D": 0.7, "starts_tried": 8}, {"distance_Å": 1.4, "screening": 0.000774, "electrons": "26 σ, 25 π, 8 δ", "spin": 1, "S²": 0.76, "highest_filled_level_eV": -3.94, "dipole_D": 1.32, "starts_tried": 8}, {"distance_Å": 1.5, "screening": -0.000187, "electrons": "26 σ, 25 π, 8 δ", "spin": 1, "S²": 0.76, "highest_filled_level_eV": -4.16, "dipole_D": 1.88, "starts_tried": 8}, {"distance_Å": 1.6, "screening": -0.000786, "electrons": "26 σ, 25 π, 8 δ", "spin": 1, "S²": 0.76, "highest_filled_level_eV": -4.39, "dipole_D": 2.38, "starts_tried": 8}]}, "convergence_with_the_basis": [{"distance_Å": 0.3, "r²SCAN_eV": {"double_zeta": 3098.7, "triple_zeta": 3079.6, "quadruple_zeta": 3077.6}, "triple_over_quadruple_in_%": 0.1}, {"distance_Å": 0.7, "r²SCAN_eV": {"double_zeta": 282.2, "triple_zeta": 276.8, "quadruple_zeta": 276.1}, "triple_over_quadruple_in_%": 0.3}, {"distance_Å": 1.1, "r²SCAN_eV": {"double_zeta": 40.27, "triple_zeta": 39.75, "quadruple_zeta": 39.68}, "triple_over_quadruple_in_%": 0.2}, {"distance_Å": 1.4, "r²SCAN_eV": {"double_zeta": 3.417, "triple_zeta": 3.249, "quadruple_zeta": 3.223}, "triple_over_quadruple_in_%": 0.8}], "against_VASP": {"about": "How close VASP's PAW files can come. These are other runs than those above: r²SCAN without spin and with Fermi smearing of 0.3 eV, for the pair and its atoms, so that both codes treat spin and occupations alike. The values are free energies. VASP had its PBE-made files, a cubic box of 11 Å and the stated cutoff. Its error is against PySCF with all electrons, and includes those of its frozen cores, its overlapping spheres, its cutoff and its box, and that of PySCF's basis. The box's reached 3.5% in tests with Cs, at 3 eV. VASP's error is given as a percentage only where the all-electron repulsion is over 3 eV. A null is a run that didn't converge or finish, as VASP's may not where its spheres overlap far.", "values": [{"distance_Å": 0.8, "all_electrons_eV": 168.2, "VASP_eV": {"O and Sb at 400 eV": 112.4, "O_h_GW and Sb_sv_GW at 900 eV": 186.8}, "error_in_%": {"O and Sb at 400 eV": -33.1, "O_h_GW and Sb_sv_GW at 900 eV": 11.1}}, {"distance_Å": 0.9, "all_electrons_eV": 106.2, "VASP_eV": {"O and Sb at 400 eV": 76.8, "O_h_GW and Sb_sv_GW at 900 eV": 113.5}, "error_in_%": {"O and Sb at 400 eV": -27.7, "O_h_GW and Sb_sv_GW at 900 eV": 6.9}}, {"distance_Å": 1.0, "all_electrons_eV": 65.25, "VASP_eV": {"O and Sb at 400 eV": 50.79, "O_h_GW and Sb_sv_GW at 900 eV": 67.63}, "error_in_%": {"O and Sb at 400 eV": -22.2, "O_h_GW and Sb_sv_GW at 900 eV": 3.7}}, {"distance_Å": 1.1, "all_electrons_eV": 37.04, "VASP_eV": {"O and Sb at 400 eV": 31.48, "O_h_GW and Sb_sv_GW at 900 eV": 37.72}, "error_in_%": {"O and Sb at 400 eV": -15.0, "O_h_GW and Sb_sv_GW at 900 eV": 1.8}}, {"distance_Å": 1.2, "all_electrons_eV": 18.78, "VASP_eV": {"O and Sb at 400 eV": 17.4, "O_h_GW and Sb_sv_GW at 900 eV": 18.91}, "error_in_%": {"O and Sb at 400 eV": -7.3, "O_h_GW and Sb_sv_GW at 900 eV": 0.7}}, {"distance_Å": 1.3, "all_electrons_eV": 7.387, "VASP_eV": {"O and Sb at 400 eV": 7.552, "O_h_GW and Sb_sv_GW at 900 eV": 7.395}, "error_in_%": {"O and Sb at 400 eV": 2.2, "O_h_GW and Sb_sv_GW at 900 eV": 0.1}}, {"distance_Å": 1.4, "all_electrons_eV": 0.505, "VASP_eV": {"O and Sb at 400 eV": 0.99, "O_h_GW and Sb_sv_GW at 900 eV": 0.495}}, {"distance_Å": 1.5, "all_electrons_eV": -3.484, "VASP_eV": {"O and Sb at 400 eV": -3.112, "O_h_GW and Sb_sv_GW at 900 eV": -3.496}}, {"distance_Å": 1.6, "all_electrons_eV": -5.647, "VASP_eV": {"O and Sb at 400 eV": -5.45, "O_h_GW and Sb_sv_GW at 900 eV": -5.657}}, {"distance_Å": 1.8, "all_electrons_eV": -6.989, "VASP_eV": {"O and Sb at 400 eV": -6.964, "O_h_GW and Sb_sv_GW at 900 eV": -6.999}}, {"distance_Å": 2.0, "all_electrons_eV": -6.538, "VASP_eV": {"O and Sb at 400 eV": -6.546, "O_h_GW and Sb_sv_GW at 900 eV": -6.545}}]}, "run_times": ["a free atom's levels in PySCF, in r²SCAN and then Hartree–Fock, to choose its frozen core, 2 runs (1 atoms): 2 to 17 s each on 16 vCPUs (AMD EPYC).", "all-electron runs of a free atom in PySCF: a search of its configurations in r²SCAN, and then LDA, PBE0, ωB97M-V, Hartree–Fock, MP2 and CCSD(T), 2 runs (1 atoms): 7 to 54 s each on 16 vCPUs (AMD EPYC).", "all-electron runs of the pair at each distance in PySCF: a search of its configurations in r²SCAN, and then LDA, PBE0, ωB97M-V, Hartree–Fock, MP2 and CCSD(T) (2 atoms): 1,417 s on 32 vCPUs (Intel Xeon).", "a search of the pair's configurations, in all-electron Hartree–Fock in PySCF (2 atoms): 169 s on 16 vCPUs (AMD EPYC).", "all-electron r²SCAN single points without spin in PySCF, of the pair and its atoms (2 atoms): 45 s on 16 vCPUs (AMD EPYC)."]}